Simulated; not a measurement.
{"formula": "VNi9Sb2", "space_group": "P4/mmm", "property": "magnetocrystalline anisotropy and orbital moments", "method": {"name": "r²SCAN with spin–orbit coupling, in the projected form, by second variation, summed by tetrahedra, without the spins' canting", "program": "dft", "known_error": "On 20 ferromagnetic metals in our tests, given their measured structures and orders, it had the measured easy direction for 16 and the anisotropy constant within a factor of two for 10, but another order can reverse its sign. r²SCAN has no unique form for spins that can tilt. On 60 random magnets with small cells, in the DFT code but with smearing, older PAW data and coarser k-meshes, the spin–orbit part in its multicollinear form, which we trust less, differed from the projected form's by a median of 21%, and had the other sign for 6."}, "notes": ["The anisotropy is for 0 K, and includes the dipolar energy. We haven't tested the orbital moments against measurements."], "caution": "The crystal's structure or ground state is in some doubt; see the notes after the results.", "structure": {"cell": {"a": 3.641, "c": 10.899}, "sites": [["V", "1a", 0, 0, 0], ["Ni", "1c", 0.5, 0.5, 0], ["Ni", "2e", 0, 0.5, 0.5], ["Ni", "2h", 0.5, 0.5, 0.3264], ["Ni", "4i", 0, 0.5, 0.1516], ["Sb", "2g", 0, 0, 0.3282]], "relaxed_in": "r²SCAN", "starting_structure": "a calculated one from the Alexandria database"}, "values": {"anisotropy_constant_MJ_per_m3": 0.62, "anisotropy_energy_meV_per_magnetic_atom": 0.14, "easy_axis": "c", "direction_is_clear_of_the_k_point_error": true, "orbital_moments_μB": {"spins along c": {"Ni2": 0.034, "Ni3": 0.01, "Ni4": 0.003}, "spins along a": {"Ni2": 0.021, "Ni3": 0.019, "Ni4": 0.004}}}, "ground_state": {"method": "r²SCAN", "program": "dft", "energy_above_hull_meV_per_atom": 41, "magnetic_order": "antiferromagnetic", "kind_of_order_is_decided_in_this_method": false}, "notes_on_the_results": {"notes": ["In the calculated order, spins are parallel out to 6.83 Å, and opposed in all of the Ni3–Ni3 pairs at 7.12 Å and in none of the Ni2–Ni2 pairs at 7.28 Å. An element's sites are numbered as they come in the structure. The real crystal's pattern can be another.", "Spin–orbit coupling is added to the collinear state by second variation. In r²SCAN the spin moments within atomic spheres are Ni2 ±0.35, Ni3 ±0.20, Ni4 ±0.06 μB.", "The easy axis is c. Spins at right angles to it, along a, cost 0.141 meV per magnetic atom more, so K = 0.62 MJ/m³, to within about 0.10 from the k-points and how they are summed.", "In meV per magnetic atom, the energy along a less that along c is made of +0.099 from spin–orbit coupling in second variation with smearing, +0.044 from removing the smearing and −0.002 from the dipolar fields between the atoms (without a sample's shape). Half the change in each element's spin–orbit energy is V +0.001, Ni +0.042, Sb +0.047. That splits what two elements cause together equally between them, and would add up to the first part if second order were exact.", "Orbital moments are means over a site's atoms, projected on orthogonalised (Löwdin) atomic orbitals, in second variation, and positive where parallel to the atom's spin.", "The dipolar part is summed over the spin density of the run without spin–orbit coupling. It leaves out each atom's field on itself, taking an atom to be all the points that lie nearest to it.", "In its projected form, r²SCAN sees the spin density only along the direction that is being tested, so a tilt of the spins away from that direction has no exchange field. Symmetry lets the spins cant when they lie along some of these directions. The projected form leaves out the energy of that canting, which can exceed the whole anisotropy, and reverse its sign.", "The finest k-mesh has 4,374 points. The directions' energies are summed on it by tetrahedra, which have no smearing but converge more slowly with the k-mesh. The density, the spin and orbital moments and the elements' shares have a Gaussian smearing of 0.1 eV. The PAW data and the cutoff, of 528 eV, are the defaults of the DFT code.", "The remaining notes are on the crystal's structure and ground state.", "The magnetic order is undecided, since the lowest states are too close to rank with confidence. DFT often gives a metal weak moments that the real one lacks, so this one's may not be real."]}, "run_times": {"this_property": ["r²SCAN single point (24 atoms, 162 k-points, spin-polarised): 4.0 min on 8 vCPUs (Intel Xeon).", "NumPy and SciPy, dipolar sum over the spin density: 29 s on 8 vCPUs (Intel Xeon).", "r²SCAN single point with force-theorem magnetic anisotropy, continued from the converged state, 3 runs (24 atoms, 162 k-points, spin-polarised): from 5.3 min to 34 min (4,374-point k-mesh for the non-self-consistent bands) on 8 vCPUs (Intel Xeon), summing to 64 min.", "Together these used 9.1 vCPU-hours."]}}